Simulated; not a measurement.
{"formula": "CsZnPO4", "space_group": "Pna2_1", "property": "elastic stiffness", "method": {"name": "r²SCAN, from the stresses under small strains with the atoms relaxed, at 0 K", "program": "dft", "known_error": "In our tests of r²SCAN on semiconductors and insulators without moments, the bulk modulus was typically 6% from the measured one (167 crystals), and the shear modulus 4%, mostly too high (57)."}, "notes": ["The remaining notes are on the crystal's structure and ground state.", "The gap in r²SCAN is typically 20 to 30% too narrow, by our tests."], "caution": "Some of these results are doubtful; see the notes after them.", "values": {"bulk_modulus_GPa": null, "shear_modulus_GPa": null, "young_modulus_GPa": null, "poisson_ratio": null, "elastically_stable": null, "elastic_constants_GPa": null, "density_g_per_cm3": 4.14}, "structure": {"cell": {"a": 9.387, "b": 9.269, "c": 5.406}, "sites": [["Cs", "4a", 0.0033, 0.2061, 0], ["Zn", "4a", 0.174, 0.5852, 0.0056], ["P", "4a", 0.1923, 0.4134, 0.5068], ["O", "4a", 0.0306, 0.3928, 0.5098], ["O", "4a", 0.2361, 0.7757, 0.105], ["O", "4a", 0.2362, 0.5411, 0.6743], ["O", "4a", 0.2449, 0.4447, 0.2411]], "relaxed_in": "r²SCAN", "starting_structure": "a calculated one from the Materials Project"}, "ground_state": {"method": "r²SCAN", "program": "dft", "energy_above_hull_meV_per_atom": 0, "magnetic_order": "none"}, "notes_on_the_results": {"notes": ["A strain of about 1% moves atoms by up to 0.40 Å, too far for the stresses to be taken as linear in it, so there are no reliable elastic constants. The crystal is very soft along that motion, or unstable. Atoms of the site O2, counting that element's sites in the structure's order, move furthest, one of them roughly along [111], under the strain ε₃ = +1%, ε₆ = −1.5% (x along a and y in the plane of a and b).", "A linear fit to the stresses all the same gives, in GPa, C₁₁ = 55.7, C₁₂ = 38.2, C₁₃ = 38.2, C₂₂ = 64.0, C₂₃ = 31.1, C₃₃ = 79.7, C₄₄ = 20.8, C₅₅ = 13.8, C₆₆ = 13.5 (atoms relaxed under strains of about 1%, x along a and y in the plane of a and b). Hill's mean of those gives a bulk modulus of 45.8 GPa and a shear modulus of 15.1 GPa. These numbers may be far off, and don't count as results."]}, "run_times": {"this_property": ["r²SCAN relaxation in a fixed cell for the elastic constants, 6 runs (28 atoms, 54 k-points): from 39 s (5 steps) to 71 s (10 steps) on 16 vCPUs (AMD EPYC), summing to 5.2 min."]}}